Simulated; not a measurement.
{"formula": "Ba2Cu2CrF12", "space_group": "P-1", "property": "band gap and magnetic moments under pressure", "method": {"name": "r²SCAN+U (U = 1 eV on Cr), from cells of slightly less and more volume with the shape and atoms relaxed, at 0 K", "program": "dft", "known_error": "In our tests of r²SCAN on nine mostly stiff crystals without moments, the gap's dE/d ln V was on average 1.0 eV from the measured one and its dE/dP 7 meV per GPa, though a soft crystal's error per GPa can be many times that, and those tests say nothing of a magnet's slopes."}, "notes": ["The remaining notes are on the crystal's structure and ground state.", "r²SCAN+U can choose the wrong magnetic order, or give one to a crystal that really has none."], "caution": "Some of these results are doubtful; see the notes after them.", "structure": {"cell": {"a": 5.265, "b": 6.891, "c": 7.348, "alpha": 64.54, "beta": 70.34, "gamma": 73.69}, "sites": [["Ba", "2i", 0.2065, 0.2952, 0.2677], ["Cu", "2i", 0.4455, 0.7242, 0.3312], ["Cr", "1a", 0, 0, 0], ["F", "2i", 0.04, 0.7177, 0.0052], ["F", "2i", 0.0936, 0.8909, 0.2602], ["F", "2i", 0.2524, 0.4677, 0.5422], ["F", "2i", 0.3284, 0.8466, 0.5342], ["F", "2i", 0.3723, 0.0158, 0.8531], ["F", "2i", 0.4717, 0.4032, 0.8623]], "relaxed_in": "r²SCAN+U (U = 1 eV on Cr)", "starting_structure": "a guess, made by putting other elements into another crystal's structure, and relaxing or resizing it with learned potentials"}, "values": {"gap_slope_with_pressure_meV_per_GPa": -11.3, "gap_slope_with_log_volume_eV": 0.74, "least_direct_gap_slope_with_log_volume_eV": 0.73, "log_moment_slope_with_log_volume": 0.07, "hydrostatic_bulk_modulus_GPa": 65.7}, "ground_state": {"method": "r²SCAN+U", "program": "dft", "energy_above_hull_meV_per_atom": 0, "band_gap_eV": 0.06, "magnetic_order": "antiferromagnetic"}, "notes_on_the_results": {"notes": ["With 1% less and more volume (steps of 0.01 in ln V), and the shape and atoms relaxed, in the same magnetic order, the pressure changes by +0.68 and −0.63 GPa, which is a bulk modulus of 65.7 GPa. Each 1% of volume changes a by 0.33%, b by 0.23% and c by 0.43%, and the angles too.", "The r²SCAN+U gap changes by −7 meV when squeezed and by +7 meV when stretched, so dE/d ln V is 0.74 eV and dE/dP is −11.3 meV per GPa.", "The least direct gap changes by −7 meV when squeezed and by +7 meV when stretched, so its dE/d ln V is 0.73 eV and its dE/dP is −11.1 meV per GPa.", "The integral of the spin density's size, which is 0.35 μB per atom, changes by −0.07% when squeezed and by +0.07% when stretched, so d ln m/d ln V is 0.07.", "A slope of under 1 eV in the volume is within the method's error, so even its sign is unsure.", "The remaining notes are on the crystal's structure and ground state.", "The crystal has moments on Cu, which has no U, and in our tests on such compounds so narrow a gap in r²SCAN+U was typically a seventh of HSE06's."]}, "run_times": {"this_property": ["r²SCAN+U relaxation in a fixed cell, 11 runs (34 atoms, 210 k-points, spin-polarised): from 2.3 min (1 step) to 6.9 min (4 steps) on 16 vCPUs (AMD EPYC), summing to 48 min.", "r²SCAN+U single point with band energies, 3 runs (34 atoms, 210 k-points, bands at 300 k-points, spin-polarised): 3.2 to 3.3 min each on 16 vCPUs (AMD EPYC), summing to 9.7 min.", "Together these used 15 vCPU-hours."]}}